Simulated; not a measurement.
{"formula": "C10H20Cl2N4Pd", "space_group": "P2_1/c", "property": "Bader charges", "method": {"name": "r²SCAN+rVV10, with Bader's analysis of the density", "program": "our DFT code", "known_error": "In our tests on over 100 crystals, our DFT code's and VASP's mean charges of an element differed by 0.01 e in the median, and by about 0.3 e at most, in perchlorates, where our DFT code's match a calculation with all the electrons."}, "notes": ["Sites are numbered by element in the order of the structure's list, and are given only where an element's atoms differ by 0.05 e or more.", "A Bader charge is not an oxidation state: in a salt it's usually smaller, and in an alloy it also counts how the atoms share the space.", "Our own script averages the atoms' charges, and gives any maximum of the density on a bond between two like atoms of a non-metal or metalloid to those atoms.", "The remaining notes are on the crystal's structure and ground state.", "In a crystal of molecules, the gap in r²SCAN+rVV10 was typically 35 to 45% narrower than by G₀W₀ in our tests."], "structure": {"cell": {"a": 7.761, "b": 8.443, "c": 11.653, "beta": 118.14}, "sites": [["N", "4e", 0.1492, 0.0949, 0.1808], ["N", "4e", 0.2711, 0.1777, 0.8115], ["H", "4e", 0.0647, 0.1121, 0.3845], ["H", "4e", 0.1312, 0.6108, 0.774], ["H", "4e", 0.1343, 0.1793, 0.6121], ["H", "4e", 0.2778, 0.0122, 0.4962], ["H", "4e", 0.2672, 0.5544, 0.3735], ["H", "4e", 0.2646, 0.5375, 0.2206], ["H", "4e", 0.2966, 0.1814, 0.9959], ["H", "4e", 0.3697, 0.5434, 0.8238], ["H", "4e", 0.4836, 0.0011, 0.8658], ["H", "4e", 0.4874, 0.2202, 0.4817], ["Pd", "2a", 0, 0, 0], ["C", "4e", 0.1836, 0.2465, 0.1977], ["C", "4e", 0.2209, 0.5043, 0.7974], ["C", "4e", 0.2163, 0.0859, 0.4089], ["C", "4e", 0.3244, 0.0121, 0.8182], ["C", "4e", 0.3292, 0.2397, 0.434], ["Cl", "4e", 0.2113, 0.7142, 0.5659]], "relaxed_in": "r²SCAN+rVV10", "starting_structure": "a measured one from the Crystallography Open Database"}, "values": {"mean_charges_e": {"N": -1.27, "H": 0.05, "Pd": 0.73, "C": 0.45, "Cl": -0.58}, "charges_of_unlike_sites_e": {"N1": -1.23, "N2": -1.31, "H1": 0.03, "H2": 0.05, "H3": 0.11, "H4": 0.03, "H5": 0.06, "H6": 0.06, "H7": 0.04, "H8": 0.02, "H9": 0.05, "H10": 0.05, "C1": 1.24, "C2": 0.35, "C3": 0.01, "C4": 0.32, "C5": 0.34}, "mean_basin_volumes_Å3": {"N": 11.8, "H": 6.3, "Pd": 18.2, "C": 8.1, "Cl": 29.9}}, "ground_state": {"method": "r²SCAN+rVV10", "program": "our DFT code", "energy_above_hull_meV_per_atom": 161, "magnetic_order": "none"}, "run_times": {"this_property": ["Our DFT code, r²SCAN+rVV10 single point with Bader charges (74 atoms, 60 k-points): 48 s on 16 vCPUs (Intel Xeon)."]}}